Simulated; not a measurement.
{"formula": "TiTa5Fe6", "space_group": "Immm", "property": "magnetic ground state among collinear orders", "method": {"name": "r²SCAN", "program": "dft", "known_error": "On metals of V to Ni other than oxides and halides in our tests, it told rightly whether a magnet has a net moment or is an antiferromagnet in 82 of 96, made strong magnets' net moments 14% too large on average, and gave moments to 13 of 22 that have no magnetic order. Its competing phases and elements may have used any of our builds. Put on one zero, their energies agreed within 0.13 meV per atom in nine of ten, but about one magnetic run in fifty ended in another state."}, "notes": ["The moments are spins alone, and a site's is that within a sphere whose radius is about 0.4 of its atom's shortest bond.", "A label such as Ta1 counts that element's sites, in the structure's order.", "The values with spin–orbit coupling rest on a further run, with no atom moved and the spins started along c. All the others leave it out.", "The polarisation is averaged over about 0.1 eV.", "Moments that are too large can reverse the polarisation's sign, as they do in iron.", "r²SCAN puts the magnetic metals Cr, Fe and Co too low in energy beside many of their compounds, so one that has been made can seem unstable, most of all where that element is among its competing phases.", "In our tests r²SCAN made most magnetic metals' net moments too large, a few by over half. A weak moment can be several times too large, and even a large one may not be real."], "caution": "Some of these results are doubtful; see the notes after them.", "values": {"magnetic_order": "ferrimagnetic", "kind_of_order_is_decided_in_this_method": true, "net_moment_μB_per_formula_unit": 4.96, "magnetisation_T": 0.34, "site_moments_μB": {"Ti": -0.62, "Ta1": -0.34, "Ta2": -0.33, "Ta3": -0.34, "Fe1": 1.52, "Fe2": 1.54}, "spin_polarisation_at_fermi_level_percent": 64, "with_spin_orbit": {"sizes_of_spin_moments_μB": {"Ti": 0.62, "Ta": 0.33, "Fe": 1.56}, "net_spin_moment_μB_per_formula_unit": 5.14}, "without_it_on_the_same_k_points": {"sizes_of_spin_moments_μB": {"Ti": 0.63, "Ta": 0.34, "Fe": 1.55}, "net_spin_moment_μB_per_formula_unit": 5.01}, "list_of_orders": [{"order": "the ground state's order (spins opposed in all of the Fe2–Ti pairs at 2.63 Å, none of the Fe1–Fe1 pairs at 3.03 Å, none of the Fe1–Fe2 pairs at 3.04 Å, none of the Fe2–Fe2 pairs at 3.06 Å and none of the Fe1–Fe1 pairs at 3.06 Å)", "energy_meV_per_magnetic_atom": 0}, {"order": "spins opposed in all of the Fe1–Fe1 pairs at 3.03 Å, none of the Fe1–Fe2 pairs at 3.04 Å, 1/3 of the Fe2–Fe2 pairs at 3.06 Å and all of the Fe1–Fe1 pairs at 3.06 Å (no moment on Ti)", "energy_meV_per_magnetic_atom": 32}, {"order": "spins opposed in all of the Fe2–Ti pairs at 2.63 Å, none of the Fe1–Fe1 pairs at 3.03 Å, none of the Fe1–Fe2 pairs at 3.04 Å, 2/3 of the Fe2–Fe2 pairs at 3.06 Å and none of the Fe1–Fe1 pairs at 3.06 Å", "energy_meV_per_magnetic_atom": 34}]}, "structure": {"cell": {"a": 4.311, "b": 6.097, "c": 12.937}, "sites": [["Ti", "2a", 0, 0, 0], ["Ta", "2d", 0.5, 0, 0.5], ["Ta", "4i", 0, 0, 0.3335], ["Ta", "4j", 0.5, 0, 0.1656], ["Fe", "4h", 0, 0.2512, 0.5], ["Fe", "8l", 0, 0.2493, 0.1662]], "relaxed_in": "r²SCAN", "starting_structure": "a calculated one from the Alexandria database"}, "ground_state": {"method": "r²SCAN", "program": "dft", "energy_above_hull_meV_per_atom": 42}, "notes_on_the_results": {"notes": ["By their coarse meshes of k-points, the list's energies can be several meV off.", "This is the lowest state found from 43 collinear starts. The list's distances and energies, per Fe, are from rougher runs with fewer k-points, on the structure relaxed from parallel spins. Some spins of a parallel start turned over by themselves, so there is no relaxed parallel state to compare with. The list leaves out further states, from +54 up."]}}